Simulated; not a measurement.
{"formula": "P2NHF4", "space_group": "P2_1/c", "property": "band gap", "method": {"name": "HSE06, without phonons or spin–orbit coupling, but for the values that name the coupling", "program": "dft", "known_error": "In our tests on crystals of molecules or rare-gas atoms, HSE06's gap was 2 to 4.6 eV narrower than our G₀W₀'s and 3.8 narrower than one measured band gap, though 0.3 above one edge of absorption."}, "structure": {"cell": {"a": 8.262, "b": 4.557, "c": 13.632, "beta": 121.12}, "sites": [["P", "4e", 0.1944, 0.0822, 0.3483], ["P", "4e", 0.2117, 0.6643, 0.6572], ["N", "4e", 0.3075, 0.6186, 0.7993], ["H", "4e", 0.4336, 0.7161, 0.8556], ["F", "4e", 0.1821, 0.6479, 0.932], ["F", "4e", 0.2411, 0.4892, 0.1557], ["F", "4e", 0.3701, 0.2559, 0.448], ["F", "4e", 0.3915, 0.5823, 0.6483]], "relaxed_in": "r²SCAN+rVV10", "starting_structure": "a measured one from the Crystallography Open Database"}, "values": {"band_gap_eV": 6.05, "gap_type": "direct", "valence_top_at": "Γ", "conduction_bottom_at": "Γ", "least_direct_gap_eV": 6.05, "band_gap_with_spin_orbit_eV": 6.05}, "ground_state": {"method": "r²SCAN+rVV10", "program": "dft", "energy_above_hull_meV_per_atom": 132, "band_gap_eV": 5.03, "magnetic_order": "none"}, "notes_on_the_results": {"notes": ["Spin–orbit coupling doesn't change the gap in r²SCAN on this structure, and so is taken not to change HSE06's.", "The remaining notes are on the crystal's structure and ground state.", "Its volume ends 10% smaller than in the measured structure from which it began. The calculation leaves out thermal and zero-point expansion."]}, "run_times": {"this_property": ["HSE06 single point with band energies (32 atoms, 18 k-points, bands at 8 k-points): 21 s on 16 vCPUs (Intel Xeon).", "r²SCAN single point (32 atoms, 24 k-points): 13 s on 4 vCPUs (Intel Xeon).", "r²SCAN single point (32 atoms, 96 k-points): 17 s on 16 vCPUs (Intel Xeon).", "r²SCAN single point with band energies, 2 runs (32 atoms, 24 k-points): 11 s (bands at 11 k-points) and 15 s (bands at 72 k-points) on 16 vCPUs (Intel Xeon).", "r²SCAN+SOC single point with band energies (32 atoms, 24 k-points, with a search for the band edges over many further k-points): 47 s on 16 vCPUs (Intel Xeon).", "Together these used 30 vCPU-minutes.", "Of these, the runs added for a study of the band edges with spin–orbit coupling (methods run: r²SCAN, r²SCAN+SOC) used 25 vCPU-minutes.", "A calculation may also rest on runs that weren't added for it."]}}